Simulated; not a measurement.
{"material": "amorphous Ta₇₀Hf₁₇Ti₁₃ oxide", "nominal_atomic_percent": {"Hf": 5.07, "O": 70.15, "Ta": 20.9, "Ti": 3.88}, "how_its_cells_were_made": "The learned potential PET-MAD-S 1.6 cooled 6 melts of about 100 atoms (starting temperature 4100 to 4500 K) at 89 to 98 K/ps, with its pressure corrected to DFT's, to 45% of their starting temperature, and then to 300 K in a few ps. VASP, in r²SCAN+rVV10 without spin, then relaxed each glass's atoms and volume at 0 K. Springs kept the hot anions from pairing. So fast a quench leaves more disorder than a real glass has, and the composition may really crystallise or unmix.", "cell": "Number 3 of 5. One cell's values scatter about the glass's.", "atoms_in_the_cell": {"Hf": 5, "O": 73, "Ta": 22, "Ti": 4}, "structure": {"method": "A learned potential's quench, last relaxed in r²SCAN+rVV10 by our DFT code.", "cubic_cell_side_angstrom": 11.355, "positions_angstrom": {"Hf": [[1.55, 9.86, 8.0], [8.08, 9.16, 5.29], [7.73, 9.75, 9.01], [1.82, 1.12, 1.6], [5.59, 8.77, 3.12]], "O": [[10.36, 11.06, 3.02], [8.1, 0.31, 9.1], [2.46, 6.34, 6.19], [0.41, 2.12, 2.47], [0.74, 4.07, 6.76], [4.36, 3.23, 11.0], [9.8, 10.19, 5.71], [1.52, 10.96, 3.21], [4.2, 9.53, 10.6], [7.72, 6.21, 8.59], [0.83, 8.42, 6.8], [4.1, 4.85, 8.27], [6.67, 8.89, 10.44], [0.25, 8.9, 3.95], [2.66, 1.34, 4.62], [3.39, 9.24, 7.66], [7.36, 10.97, 4.5], [6.61, 4.35, 1.1], [11.3, 2.84, 8.91], [7.54, 2.3, 10.63], [5.01, 4.03, 3.47], [6.41, 7.55, 1.46], [1.51, 5.83, 0.56], [5.48, 6.43, 10.13], [5.44, 0.46, 11.04], [0.43, 0.13, 8.52], [6.33, 10.15, 1.66], [9.41, 4.48, 6.03], [10.42, 4.23, 3.63], [5.29, 7.45, 7.58], [4.01, 5.31, 1.51], [5.19, 6.86, 3.83], [9.86, 8.97, 1.39], [9.41, 6.51, 2.71], [3.37, 3.84, 5.7], [3.32, 11.11, 1.0], [10.32, 5.65, 8.41], [2.85, 8.88, 4.75], [4.4, 10.88, 6.02], [1.41, 10.83, 5.95], [9.13, 4.72, 10.67], [6.24, 3.82, 8.82], [6.02, 5.21, 6.37], [3.19, 7.42, 11.07], [2.11, 6.66, 3.45], [8.7, 7.27, 5.44], [3.37, 2.41, 2.23], [5.27, 1.56, 8.75], [8.38, 6.99, 0.03], [5.9, 1.89, 1.94], [7.32, 9.26, 7.13], [5.7, 10.33, 8.46], [1.74, 5.74, 8.83], [1.5, 8.41, 1.4], [9.22, 8.46, 9.14], [7.62, 5.19, 3.99], [2.81, 0.12, 9.22], [8.3, 2.31, 4.09], [5.26, 1.85, 4.76], [0.9, 10.69, 0.69], [7.68, 8.6, 3.32], [5.88, 8.89, 5.16], [4.46, 10.66, 3.29], [9.25, 2.66, 1.6], [7.24, 1.48, 6.8], [4.07, 8.28, 1.7], [1.48, 1.79, 11.1], [2.68, 2.8, 8.46], [11.24, 6.43, 4.99], [10.76, 1.49, 4.96], [8.8, 3.03, 8.22], [1.54, 8.87, 9.87], [10.99, 7.03, 10.51]], "Ta": [[1.46, 6.83, 10.27], [7.03, 1.32, 4.98], [7.33, 1.99, 8.69], [0.09, 9.69, 2.17], [2.45, 4.75, 7.14], [11.18, 11.03, 4.82], [5.29, 7.91, 11.24], [3.09, 10.78, 4.7], [5.94, 5.8, 8.26], [10.15, 2.5, 3.32], [4.87, 3.6, 1.44], [1.31, 1.63, 9.26], [10.35, 4.02, 7.64], [1.37, 7.61, 5.17], [8.46, 7.73, 1.76], [5.18, 0.2, 1.53], [9.51, 5.78, 4.63], [9.26, 6.67, 9.75], [5.91, 5.33, 4.51], [5.15, 9.25, 6.93], [2.75, 6.72, 1.74], [8.19, 3.58, 0.38]], "Ti": [[4.56, 11.17, 9.61], [3.72, 2.71, 4.32], [4.45, 3.17, 9.17], [2.48, 9.5, 0.15]]}}, "density": {"method": "The volume that VASP's r²SCAN+rVV10 gave after the learned potential's quench.", "known_error": "It was 4% from the measured density (root mean square) in 45 oxide glasses and dense films.", "g_per_cm3": 7.07}, "thermal_conductivity": {"method": "Calculated by the harmonic theory of Allen and Feldman, in r²SCAN+rVV10 without spin, by our plane-wave PAW DFT code. That relaxed the cell's atoms again at its volume, to 0.003 eV/Å, and found its force constants by perturbation theory, at 500 eV and Γ. They were interpolated to 4×4×4 wavevectors, with the long-ranged forces of the Born charges. A mode's diffusivity sums its couplings to the others by the heat flux, and we gave that sum's delta function a Gaussian's standard deviation of 1 meV, which is four spacings of the lower half of the modes. The modes have Bose–Einstein statistics, and the structure is frozen at every temperature. Anharmonicity, the long free paths of sound waves, any electrons' heat and a film's interfaces are left out.", "known_error": "It usually reads low, and it failed its check on films. For about 55 bulk oxide glasses at room temperature, it gave a median 0.8 of the measured value, and 0.65 to 1.1 for eight in ten. About a quarter of those were measured as diffusivities, which we multiplied by our own heat capacities. For 19 oxide and nitride films the median was 0.8 too, but that range was 0.5 to 1.6, and it predicted the changes between one laboratory's films no better than assuming none. In–Zn and In–Ga–Zn oxides read 0.45 to 0.75, and no oxide of Hf or Zr could be checked. Other temperatures are nearly unchecked, and the cold values can be much lower still, as Si₃N₄'s was at 100 K.", "at_300_k_w_per_m_k": 0.679, "along_x_y_and_z_at_300_k_w_per_m_k": [0.629, 0.681, 0.725], "by_temperature_w_per_m_k": {"100 K": 0.368, "150 K": 0.488, "200 K": 0.572, "250 K": 0.633, "300 K": 0.679, "400 K": 0.74, "500 K": 0.776, "600 K": 0.799}}, "dielectric_response": {"method": "Perturbation theory in r²SCAN+rVV10 by our DFT code, on a shifted 2×2×2 mesh, with the ions' part from the harmonic modes at Γ. One soft mode can dominate that part in a cell.", "known_error": "These weren't themselves checked against measurements. In 356 oxide cells both constants were a median 2% above those of a method in VASP, whose static constant erred by about 25% against measured oxides. That one was 1.6 to 1.8 times too high for five of nine films with much La or Zr, and only 0.4 to 0.6 of the four highest measured constants, those of Nb₂O₅, SrTa₂O₆, LaLuO₃ and a bismuth borate.", "electronic_dielectric_constant": 4.24, "static_dielectric_constant": 19.3, "mean_born_charges_e": {"Hf": 5.41, "O": -2.52, "Ta": 6.26, "Ti": 4.71}}, "notes_on_the_results": {"remarks": ["One melt gave no relaxation. The relaxation stalled."]}, "run_times": ["r²SCAN+rVV10 relaxation, perturbation theory with a field and Allen–Feldman sums in our DFT code (104 atoms): 774 s on 16 vCPUs (AMD EPYC)."]}